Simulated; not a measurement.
{"material": "NbO on AlGaSb₂(110)", "family": "metallic compounds on III–V and II–VI semiconductors", "design": {"semiconductor": "AlGaSb2", "face": "(110)", "contact": "NbO"}, "name": "NbO on AlGaSb₂(110)", "semiconductor": "AlGaSb2", "semiconductor_face": "(110)", "contact": "NbO", "contact_structure": "relaxed from COD 1010410", "contact_space_group": "Pm-3m", "spin": "none, so any magnetic order is left out", "terminating_element": null, "segregated_element": null, "method": "Periodic cells of alternating semiconductor and contact, each with two interfaces and its own orientation of the contact, which takes the strain. The learned potential PET-MAD chose each cell's endings and arrangement. Our DFT code then relaxed all but the semiconductor's middle in r²SCAN (PAW, 480 eV). A barrier joins r²SCAN's Fermi level to the bulk's HSE06 band edges through the electrostatic potential in that middle, with spin–orbit coupling in the valence edge. It and the interface energy are means of the cell's two interfaces. The interface energy is against the bulk semiconductor and the strained contact, whose strain energy is the learned potential's, at the chemical potentials given, which are in the middle of any range that is left free, and against the pure element for any added atoms. That with no reservoir has each cell at the potentials that favour it least, of those that the two crystals allow with the difference between the two mixed elements held as given. A relaxation has settled once its forces are under 0.12 eV/Å and the next step promises under 0.03 eV, or once they are under 0.35 eV/Å and two steps have gained under 0.03 eV.", "check_against_measurements": {"summary": "This method failed its comparison with measurements on such contacts. Against 47 published barriers of cleanly laid contacts on III–V crystals, nearly all pure metals and two on an antimony-covered face, it was 0.30 eV off (root mean square), and 0.19 eV too low on average. The difference between two contacts on one crystal was 0.22 eV off, which is worse than the 0.17 eV of predicting none, though the difference between two semiconductors under one metal did beat that. These compounds, the ordered alloys and interface energies are unchecked. So these values are this method's, and aren't known to be a real contact's.", "properties": {}}, "notes": ["every interface is clean and at 0 K; the search lets the outer 3 to 4 Å of each crystal mix, which for a reactive metal can take up most or all of the contact, as that may be only 11 Å thick", "the search is short and can miss the lowest arrangement, and the barriers have no image lowering or band bending", "the k-mesh is shifted to leave out the zone's centre, so states at a band's very edge aren't sampled; a negative barrier means that the Fermi level lies in the band, and its size is rough", "VASP supplied the band edges' small steps from the k-mesh to the true extrema, and the spin–orbit shift", "the two mixed elements' chemical potentials differ as the energies of formation of AlSb and GaSb do, or as nearly as the contact allows", "AlGaSb₂ is an ordered crystal, which stands for the alloy with equal parts", "a parent compound's calculated gap is 0.2 to 0.4 eV too narrow, so this crystal's is probably narrower than the real alloy's"], "caution": "Some of these results are doubtful; see the notes after them.", "electron_barrier_eV": 0.7, "hole_barrier_eV": 0.15, "hse06_band_gap_eV": 0.85, "interface_energy_J_per_m2": -0.34, "interface_energy_with_no_reservoir_J_per_m2": 1.41, "values_are": "means over the cells", "cells_without_a_result": 0, "barrier_standard_error_eV": 0.12, "barrier_standard_error_is": "from the difference between a cell's two interfaces", "chemical_potentials_against_the_elements_eV": {"Al": -0.3, "Ga": -0.23, "Sb": -0.23, "Nb": -2.22, "O": -2.22}, "cells": [{"contact_face": "(110)", "contact_strains_percent": [3.3, 3.1], "area_angstrom2": 53.6, "formula": "Al14Ga12Nb25O30Sb26", "electron_barrier_eV": 0.84, "hole_barrier_eV": 0.01, "interface_energy_J_per_m2": -0.52, "rough_electron_barriers_at_the_semiconductors_upper_and_lower_faces_from_the_field_in_its_middle_eV": [0.59, 1.08], "k_mesh": [4, 4, 1], "largest_force_eV_per_angstrom": 0.087, "relaxation_settled": true, "thickest_mixed_layer_angstrom": 0.8, "contact_atoms": 55, "contact_atoms_over_3.6_angstrom_from_the_semiconductors": 30, "structure_from_the_learned_potential": {"lattice_angstrom": [[4.358, 6.152, 0.0], [-4.358, 6.152, 0.0], [-2.433, -1.192, 41.45]], "species": ["Nb", "Nb", "Nb", "Nb", "O", "O", "O", "O", "O", "O", "Nb", "Nb", "Al", "O", "O", "O", "Sb", "Sb", "Al", "Sb", "Ga", "Ga", "Sb", "Sb", "Sb", "Al", "Al", "Ga", "Ga", "Sb", "Sb", "Sb", "Al", "Sb", "Al", "Ga", "Sb", "Ga", "Sb", "Sb", "Al", "Sb", "Al", "Ga", "Sb", "Ga", "Sb", "Sb", "Al", "Sb", "Al", "Ga", "Sb", "Ga", "Sb", "Al", "Sb", "Al", "Sb", "Ga", "Sb", "Sb", "Ga", "Al", "Al", "O", "Sb", "Sb", "Nb", "O", "O", "O", "Nb", "Nb", "Nb", "O", "Nb", "O", "O", "Nb", "Nb", "O", "O", "Nb", "Nb", "O", "O", "O", "O", "Nb", "Nb", "O", "O", "Nb", "Nb", "Nb", "Nb", "O", "O", "O", "O", "Nb", "Nb", "O", "O", "Nb", "Nb"], "cartesian_positions_angstrom": [[-0.007, 7.723, -18.046], [0.015, 1.566, -18.029], [0.016, 4.714, -17.982], [-0.017, 10.889, -17.947], [-2.178, 7.784, -18.041], [2.181, 7.706, -18.098], [-2.175, 4.658, -18.077], [2.179, 4.603, -17.888], [0.44, 9.271, -16.799], [-0.429, 3.117, -16.795], [-2.172, 6.267, -16.522], [2.19, 6.257, -16.428], [-2.174, 3.198, -16.134], [2.19, 7.781, -15.368], [-2.166, 4.758, -15.351], [-2.192, 7.666, -15.308], [-0.708, 11.032, -14.329], [0.736, 4.898, -14.322], [-2.179, 8.803, -13.998], [2.188, 8.089, -12.158], [0.289, 6.279, -11.955], [4.085, 6.276, -11.965], [-2.171, 7.416, -11.826], [0.066, 4.609, -9.844], [-0.055, 10.765, -9.847], [-2.176, 3.132, -9.838], [-2.173, 9.151, -9.791], [0.037, 6.143, -7.658], [4.328, 6.143, -7.659], [2.184, 7.735, -7.639], [-2.173, 7.649, -7.594], [0.0, 10.772, -5.448], [2.179, 3.076, -5.448], [0.0, 4.62, -5.448], [-2.179, 3.076, -5.448], [4.358, 6.152, -3.269], [-2.179, 7.684, -3.269], [0.0, 6.152, -3.269], [2.179, 7.684, -3.269], [0.0, 10.772, -1.09], [2.179, 3.076, -1.09], [0.0, 4.62, -1.09], [-2.179, 3.076, -1.09], [4.358, 6.152, 1.09], [-2.179, 7.684, 1.09], [0.0, 6.152, 1.09], [2.179, 7.684, 1.09], [0.0, 10.772, 3.269], [2.179, 3.076, 3.269], [0.0, 4.62, 3.269], [-2.179, 3.076, 3.269], [4.358, 6.152, 5.448], [-2.179, 7.684, 5.448], [0.0, 6.152, 5.448], [2.179, 7.684, 5.448], [2.121, 3.186, 7.534], [0.034, 10.715, 7.593], [-2.126, 3.072, 7.591], [-0.041, 4.694, 7.777], [-4.254, 6.323, 9.564], [2.074, 7.498, 9.602], [-2.042, 7.739, 9.61], [-0.102, 5.926, 10.373], [2.451, 8.86, 11.774], [1.471, 2.735, 11.782], [-0.222, 3.119, 11.972], [-2.933, 5.139, 12.165], [2.376, 5.148, 12.307], [-0.285, 4.917, 13.178], [1.921, 8.123, 13.292], [-2.424, 8.101, 13.292], [-0.262, 6.486, 14.554], [-2.567, 6.632, 14.656], [2.038, 6.648, 14.664], [1.77, 9.562, 14.716], [-0.257, 3.57, 14.694], [2.058, 3.396, 14.726], [-0.263, 0.513, 14.747], [-0.263, 9.546, 14.77], [-0.26, 7.968, 16.072], [-0.247, 2.041, 16.101], [1.984, 5.021, 16.098], [-2.517, 5.021, 16.1], [1.883, 9.644, 17.571], [1.951, 3.514, 17.599], [-0.262, 9.552, 17.629], [-0.263, 3.503, 17.624], [4.097, 6.607, 17.626], [-0.261, 6.521, 17.61], [-2.468, 6.539, 17.549], [1.946, 6.511, 17.579], [1.928, 8.092, 19.028], [-2.449, 8.091, 19.03], [-0.293, 11.165, 19.042], [-0.183, 5.014, 19.047], [1.938, 6.606, 20.553], [-2.451, 6.626, 20.571], [-0.257, 6.55, 20.486], [4.102, 6.569, 20.498], [-0.252, 9.654, 20.504], [-0.256, 3.488, 20.521], [1.936, 9.554, 20.589], [1.914, 3.427, 20.57], [1.916, 5.0, 21.95], [-2.426, 5.002, 21.934], [-0.232, 8.087, 21.918], [-0.265, 1.964, 21.998]]}, "structure_relaxed_in_r2scan": {"lattice_angstrom": [[4.358, 6.152, 0.0], [-4.358, 6.152, 0.0], [-2.554, -1.138, 41.312]], "species": ["Nb", "Nb", "Nb", "Nb", "O", "O", "O", "O", "O", "O", "Nb", "Nb", "Al", "O", "O", "O", "Sb", "Sb", "Al", "Sb", "Ga", "Ga", "Sb", "Sb", "Sb", "Al", "Al", "Ga", "Ga", "Sb", "Sb", "Sb", "Al", "Sb", "Al", "Ga", "Sb", "Ga", "Sb", "Sb", "Al", "Sb", "Al", "Ga", "Sb", "Ga", "Sb", "Sb", "Al", "Sb", "Al", "Ga", "Sb", "Ga", "Sb", "Al", "Sb", "Al", "Sb", "Ga", "Sb", "Sb", "Ga", "Al", "Al", "O", "Sb", "Sb", "Nb", "O", "O", "O", "Nb", "Nb", "Nb", "O", "Nb", "O", "O", "Nb", "Nb", "O", "O", "Nb", "Nb", "O", "O", "O", "O", "Nb", "Nb", "O", "O", "Nb", "Nb", "Nb", "Nb", "O", "O", "O", "O", "Nb", "Nb", "O", "O", "Nb", "Nb"], "cartesian_positions_angstrom": [[-0.023, 7.719, -18.005], [0.024, 1.565, -18.003], [0.044, 4.75, -17.915], [-0.044, 10.902, -17.916], [-2.179, 7.776, -18.019], [2.179, 7.693, -18.055], [-2.18, 4.674, -18.052], [2.179, 4.618, -17.877], [0.47, 9.276, -16.813], [-0.47, 3.124, -16.812], [-2.178, 6.263, -16.496], [2.18, 6.245, -16.398], [-2.179, 3.193, -16.082], [2.18, 7.765, -15.361], [-2.182, 4.761, -15.339], [-2.174, 7.672, -15.298], [-0.722, 11.042, -14.242], [0.721, 4.887, -14.243], [-2.178, 8.823, -13.998], [2.177, 8.094, -12.162], [0.247, 6.317, -11.896], [4.109, 6.318, -11.896], [-2.18, 7.466, -11.802], [0.043, 4.616, -9.822], [-0.044, 10.768, -9.822], [-2.18, 3.108, -9.813], [-2.18, 9.178, -9.756], [0.026, 6.149, -7.641], [4.331, 6.148, -7.641], [2.179, 7.716, -7.627], [-2.18, 7.648, -7.592], [0.0, 10.772, -5.448], [2.179, 3.076, -5.448], [0.0, 4.62, -5.448], [-2.179, 3.076, -5.448], [4.358, 6.152, -3.269], [-2.179, 7.684, -3.269], [0.0, 6.152, -3.269], [2.179, 7.684, -3.269], [0.0, 10.772, -1.09], [2.179, 3.076, -1.09], [0.0, 4.62, -1.09], [-2.179, 3.076, -1.09], [4.358, 6.152, 1.09], [-2.179, 7.684, 1.09], [0.0, 6.152, 1.09], [2.179, 7.684, 1.09], [0.0, 10.772, 3.269], [2.179, 3.076, 3.269], [0.0, 4.62, 3.269], [-2.179, 3.076, 3.269], [4.358, 6.152, 5.448], [-2.179, 7.684, 5.448], [0.0, 6.152, 5.448], [2.179, 7.684, 5.448], [2.145, 3.203, 7.514], [0.071, 10.714, 7.572], [-2.102, 3.047, 7.59], [-0.034, 4.702, 7.791], [-4.12, 6.213, 9.621], [2.184, 7.411, 9.586], [-2.002, 7.77, 9.598], [-0.067, 5.974, 10.32], [2.378, 8.878, 11.7], [1.365, 2.758, 11.71], [-0.313, 3.168, 11.936], [-3.092, 5.13, 12.067], [2.316, 5.161, 12.255], [-0.417, 4.994, 13.151], [1.837, 8.168, 13.231], [-2.573, 8.146, 13.24], [-0.384, 6.558, 14.525], [-2.648, 6.628, 14.548], [1.908, 6.667, 14.575], [1.666, 9.662, 14.592], [-0.373, 3.564, 14.628], [1.911, 3.486, 14.626], [-0.375, 0.597, 14.659], [-0.381, 9.564, 14.678], [-0.379, 8.04, 16.008], [-0.379, 2.058, 16.044], [1.855, 5.074, 16.049], [-2.625, 5.069, 16.051], [1.776, 9.719, 17.51], [1.829, 3.566, 17.515], [-0.377, 9.641, 17.532], [-0.378, 3.546, 17.545], [3.981, 6.632, 17.528], [-0.378, 6.568, 17.524], [-2.573, 6.564, 17.499], [1.817, 6.567, 17.502], [1.804, 8.138, 18.946], [-2.556, 8.139, 18.944], [-0.374, 11.22, 18.967], [-0.379, 5.057, 18.975], [1.822, 6.653, 20.464], [-2.572, 6.655, 20.464], [-0.376, 6.588, 20.416], [3.984, 6.601, 20.443], [-0.375, 9.704, 20.435], [-0.376, 3.551, 20.459], [1.811, 9.616, 20.482], [1.799, 3.466, 20.48], [1.806, 5.054, 21.849], [-2.552, 5.055, 21.849], [-0.376, 8.143, 21.818], [-0.374, 2.013, 21.92]]}}, {"contact_face": "(100)", "contact_strains_percent": [3.3, -2.8], "area_angstrom2": 107.2, "formula": "Al25Ga25Nb55O67Sb47", "electron_barrier_eV": 0.69, "hole_barrier_eV": 0.15, "interface_energy_J_per_m2": -0.37, "rough_electron_barriers_at_the_semiconductors_upper_and_lower_faces_from_the_field_in_its_middle_eV": [0.92, 0.47], "k_mesh": [4, 2, 1], "largest_force_eV_per_angstrom": 0.094, "relaxation_settled": true, "thickest_mixed_layer_angstrom": 1.1, "contact_atoms": 122, "contact_atoms_over_3.6_angstrom_from_the_semiconductors": 80, "structure_from_the_learned_potential": {"lattice_angstrom": [[8.716, 0.0, 0.0], [0.0, 12.304, 0.0], [2.48, -1.168, 40.969]], "species": ["O", "O", "O", "O", "O", "O", "Nb", "Nb", "Nb", "Nb", "Nb", "Nb", "Nb", "Nb", "Nb", "Nb", "Nb", "Nb", "O", "O", "O", "Nb", "O", "Nb", "O", "O", "O", "Nb", "Nb", "O", "O", "O", "O", "O", "Nb", "Ga", "O", "Sb", "Sb", "Sb", "Sb", "Ga", "Ga", "Ga", "Ga", "Al", "Al", "Sb", "Sb", "Al", "Al", "Sb", "Sb", "Sb", "Sb", "Ga", "Ga", "Sb", "Sb", "Ga", "Ga", "Sb", "Al", "Sb", "Al", "Sb", "Al", "Sb", "Al", "Ga", "Sb", "Ga", "Sb", "Ga", "Sb", "Ga", "Sb", "Sb", "Al", "Sb", "Al", "Sb", "Al", "Sb", "Al", "Ga", "Sb", "Ga", "Sb", "Ga", "Sb", "Ga", "Sb", "Sb", "Al", "Sb", "Al", "Sb", "Al", "Sb", "Al", "Ga", "Sb", "Ga", "Sb", "Ga", "Sb", "Ga", "Sb", "Sb", "Al", "Sb", "Al", "Al", "Sb", "Sb", "Al", "Sb", "Ga", "Sb", "Ga", "Sb", "Sb", "Ga", "Ga", "Sb", "Sb", "Sb", "Al", "Al", "Al", "Al", "Nb", "O", "Al", "O", "O", "O", "O", "O", "Nb", "O", "O", "O", "O", "O", "O", "Nb", "O", "Nb", "O", "O", "Nb", "Nb", "Nb", "Nb", "Nb", "Nb", "Nb", "Nb", "O", "Nb", "Nb", "O", "O", "O", "O", "O", "O", "O", "O", "O", "O", "O", "O", "O", "O", "Nb", "Nb", "Nb", "Nb", "Nb", "Nb", "Nb", "Nb", "Nb", "Nb", "Nb", "Nb", "Nb", "Nb", "Nb", "Nb", "Nb", "Nb", "O", "O", "O", "O", "O", "O", "O", "O", "O", "O", "O", "O", "O", "O", "O", "O", "O", "O", "Nb", "Nb", "Nb", "Nb", "Nb", "Nb"], "cartesian_positions_angstrom": [[3.741, 3.812, -17.236], [8.078, 7.908, -17.226], [3.748, 12.005, -17.184], [8.113, 12.007, -17.176], [8.096, 3.817, -17.19], [3.728, 7.915, -17.212], [3.552, 5.865, -17.183], [1.55, 7.834, -17.169], [1.578, 12.091, -17.07], [7.939, 9.948, -17.101], [5.92, 3.726, -17.09], [1.566, 3.854, -17.107], [3.815, 1.755, -17.065], [7.998, 1.761, -17.054], [5.929, 11.987, -17.058], [5.903, 7.979, -17.08], [8.264, 5.868, -17.088], [3.883, 9.954, -17.006], [5.882, 7.876, -15.207], [1.51, 8.04, -15.193], [3.627, 5.775, -15.182], [1.529, 5.926, -15.147], [8.306, 5.852, -15.144], [1.666, 1.755, -15.098], [8.09, 9.901, -15.087], [1.643, 11.965, -15.058], [5.791, 3.842, -15.083], [6.0, 1.735, -15.069], [5.944, 9.884, -15.067], [3.796, 1.752, -15.065], [8.138, 1.758, -15.065], [3.764, 9.955, -15.056], [1.595, 3.823, -15.087], [5.95, 11.989, -15.012], [1.362, 10.038, -14.56], [4.898, 5.078, -13.989], [0.695, 10.731, -12.991], [2.352, 7.862, -12.234], [6.585, 1.413, -12.116], [6.547, 8.169, -12.135], [2.095, 1.57, -12.108], [4.624, 6.346, -11.854], [0.121, 12.126, -11.802], [0.011, 6.778, -11.643], [4.314, 0.324, -11.449], [6.562, 3.034, -9.96], [2.145, 3.151, -9.949], [8.68, 4.712, -9.932], [4.399, 4.616, -9.847], [2.158, 9.128, -9.842], [6.54, 9.248, -9.737], [4.31, 10.713, -9.69], [0.023, 10.7, -9.619], [2.181, 1.634, -7.692], [6.554, 1.584, -7.677], [8.709, 6.132, -7.64], [4.362, 6.116, -7.633], [2.187, 7.648, -7.626], [6.528, 7.662, -7.606], [4.344, 0.06, -7.594], [0.028, 0.06, -7.581], [8.716, 10.772, -5.448], [6.537, 9.228, -5.448], [8.716, 4.62, -5.448], [6.537, 3.076, -5.448], [4.358, 10.772, -5.448], [2.179, 9.228, -5.448], [4.358, 4.62, -5.448], [2.179, 3.076, -5.448], [8.716, 0.0, -3.269], [6.537, 7.684, -3.269], [8.716, 6.152, -3.269], [6.537, 1.532, -3.269], [4.358, 0.0, -3.269], [2.179, 7.684, -3.269], [4.358, 6.152, -3.269], [2.179, 1.532, -3.269], [8.716, 10.772, -1.09], [6.537, 9.228, -1.09], [8.716, 4.62, -1.09], [6.537, 3.076, -1.09], [4.358, 10.772, -1.09], [2.179, 9.228, -1.09], [4.358, 4.62, -1.09], [2.179, 3.076, -1.09], [8.716, 0.0, 1.09], [6.537, 7.684, 1.09], [8.716, 6.152, 1.09], [6.537, 1.532, 1.09], [4.358, 0.0, 1.09], [2.179, 7.684, 1.09], [4.358, 6.152, 1.09], [2.179, 1.532, 1.09], [8.716, 10.772, 3.269], [6.537, 9.228, 3.269], [8.716, 4.62, 3.269], [6.537, 3.076, 3.269], [4.358, 10.772, 3.269], [2.179, 9.228, 3.269], [4.358, 4.62, 3.269], [2.179, 3.076, 3.269], [8.716, 0.0, 5.448], [6.537, 7.684, 5.448], [8.716, 6.152, 5.448], [6.537, 1.532, 5.448], [4.358, 0.0, 5.448], [2.179, 7.684, 5.448], [4.358, 6.152, 5.448], [2.179, 1.532, 5.448], [4.379, 4.475, 7.441], [6.632, 3.107, 7.521], [0.034, 10.756, 7.556], [2.118, 3.111, 7.633], [6.537, 9.254, 7.633], [0.002, 4.721, 7.729], [4.327, 10.791, 7.775], [2.214, 9.096, 7.881], [6.586, 1.498, 9.615], [4.762, 5.74, 9.681], [6.679, 7.58, 9.732], [0.134, 0.064, 9.744], [2.239, 1.681, 9.887], [2.428, 7.164, 9.984], [4.406, 12.279, 10.088], [0.044, 5.762, 10.295], [1.081, 10.091, 10.733], [5.961, 3.774, 11.173], [5.493, 9.569, 11.41], [3.416, 8.063, 12.349], [7.892, 9.33, 12.503], [2.295, 2.262, 12.526], [4.613, 0.396, 12.64], [8.351, 4.434, 12.723], [1.728, 3.854, 13.044], [2.007, 10.851, 13.13], [1.638, 0.589, 13.232], [8.228, 2.509, 13.211], [6.234, 0.399, 13.303], [3.885, 1.95, 13.304], [8.636, 10.747, 13.416], [8.25, 0.533, 13.388], [3.984, 6.763, 13.382], [2.326, 9.016, 13.435], [3.779, 11.318, 13.433], [6.708, 4.904, 13.56], [0.521, 5.926, 13.666], [7.605, 8.202, 13.863], [1.73, 4.705, 15.012], [1.872, 10.877, 15.188], [4.088, 6.736, 15.252], [6.163, 2.594, 15.28], [6.247, 10.767, 15.303], [8.44, 6.872, 15.274], [8.336, 2.527, 15.318], [4.025, 2.591, 15.298], [4.1, 10.843, 15.383], [6.341, 0.534, 15.404], [6.091, 4.668, 15.404], [8.402, 10.918, 15.448], [1.625, 0.627, 15.423], [1.799, 2.651, 15.367], [6.315, 8.733, 15.445], [2.018, 8.762, 15.452], [1.939, 6.746, 15.449], [6.228, 6.715, 15.484], [8.403, 10.842, 17.562], [8.41, 6.741, 17.39], [8.34, 2.643, 17.466], [4.046, 10.832, 17.49], [4.024, 6.716, 17.469], [3.957, 2.632, 17.417], [6.21, 0.584, 17.503], [6.229, 8.814, 17.488], [6.147, 4.642, 17.477], [1.833, 0.564, 17.495], [1.883, 8.843, 17.544], [1.814, 4.669, 17.326], [8.373, 0.591, 17.401], [8.445, 8.784, 17.394], [8.414, 4.699, 17.465], [4.031, 0.589, 17.46], [4.053, 8.767, 17.382], [3.932, 4.678, 17.242], [8.399, 10.786, 19.64], [8.393, 6.664, 19.537], [8.382, 2.742, 19.585], [4.039, 10.851, 19.602], [4.034, 6.827, 19.565], [4.022, 2.542, 19.546], [6.08, 0.588, 19.614], [6.124, 8.793, 19.62], [6.341, 4.693, 19.549], [1.973, 0.585, 19.608], [1.954, 8.794, 19.632], [1.708, 4.691, 19.525], [6.225, 10.844, 19.588], [6.214, 6.749, 19.541], [6.2, 2.638, 19.566], [1.852, 10.843, 19.611], [1.854, 6.74, 19.539], [1.844, 2.641, 19.55], [8.38, 10.848, 21.738], [8.381, 6.746, 21.64], [8.394, 2.651, 21.705], [4.031, 10.844, 21.729], [4.015, 6.74, 21.657], [4.013, 2.636, 21.663], [6.213, 0.589, 21.701], [6.205, 8.8, 21.715], [6.203, 4.695, 21.645], [1.862, 0.588, 21.704], [1.858, 8.798, 21.713], [1.846, 4.691, 21.636], [8.405, 0.601, 21.78], [8.374, 8.785, 21.767], [8.406, 4.701, 21.566], [4.038, 0.584, 21.593], [4.054, 8.799, 21.6], [4.006, 4.685, 21.768]]}, "structure_relaxed_in_r2scan": {"lattice_angstrom": [[8.716, 0.0, 0.0], [0.0, 12.304, 0.0], [2.524, -1.048, 40.868]], "species": ["O", "O", "O", "O", "O", "O", "Nb", "Nb", "Nb", "Nb", "Nb", "Nb", "Nb", "Nb", "Nb", "Nb", "Nb", "Nb", "O", "O", "O", "Nb", "O", "Nb", "O", "O", "O", "Nb", "Nb", "O", "O", "O", "O", "O", "Nb", "Ga", "O", "Sb", "Sb", "Sb", "Sb", "Ga", "Ga", "Ga", "Ga", "Al", "Al", "Sb", "Sb", "Al", "Al", "Sb", "Sb", "Sb", "Sb", "Ga", "Ga", "Sb", "Sb", "Ga", "Ga", "Sb", "Al", "Sb", "Al", "Sb", "Al", "Sb", "Al", "Ga", "Sb", "Ga", "Sb", "Ga", "Sb", "Ga", "Sb", "Sb", "Al", "Sb", "Al", "Sb", "Al", "Sb", "Al", "Ga", "Sb", "Ga", "Sb", "Ga", "Sb", "Ga", "Sb", "Sb", "Al", "Sb", "Al", "Sb", "Al", "Sb", "Al", "Ga", "Sb", "Ga", "Sb", "Ga", "Sb", "Ga", "Sb", "Sb", "Al", "Sb", "Al", "Al", "Sb", "Sb", "Al", "Sb", "Ga", "Sb", "Ga", "Sb", "Sb", "Ga", "Ga", "Sb", "Sb", "Sb", "Al", "Al", "Al", "Al", "Nb", "O", "Al", "O", "O", "O", "O", "O", "Nb", "O", "O", "O", "O", "O", "O", "Nb", "O", "Nb", "O", "O", "Nb", "Nb", "Nb", "Nb", "Nb", "Nb", "Nb", "Nb", "O", "Nb", "Nb", "O", "O", "O", "O", "O", "O", "O", "O", "O", "O", "O", "O", "O", "O", "Nb", "Nb", "Nb", "Nb", "Nb", "Nb", "Nb", "Nb", "Nb", "Nb", "Nb", "Nb", "Nb", "Nb", "Nb", "Nb", "Nb", "Nb", "O", "O", "O", "O", "O", "O", "O", "O", "O", "O", "O", "O", "O", "O", "O", "O", "O", "O", "Nb", "Nb", "Nb", "Nb", "Nb", "Nb"], "cartesian_positions_angstrom": [[3.66, 3.732, -17.21], [8.004, 7.829, -17.199], [3.679, 11.922, -17.17], [8.026, 11.921, -17.15], [8.018, 3.736, -17.179], [3.646, 7.83, -17.192], [3.506, 5.788, -17.166], [1.477, 7.816, -17.114], [1.49, 11.903, -17.046], [7.885, 9.87, -17.062], [5.843, 3.694, -17.068], [1.485, 3.741, -17.073], [3.651, 1.669, -17.029], [7.986, 1.684, -17.002], [5.853, 11.903, -17.021], [5.831, 7.846, -17.027], [8.138, 5.789, -17.063], [3.763, 9.878, -17.007], [5.778, 7.802, -15.154], [1.412, 7.965, -15.16], [3.543, 5.717, -15.152], [1.455, 5.824, -15.136], [8.213, 5.778, -15.138], [1.588, 1.688, -15.065], [8.019, 9.807, -15.069], [1.572, 11.877, -15.046], [5.706, 3.775, -15.054], [5.928, 1.686, -15.047], [5.795, 9.821, -15.034], [3.708, 1.676, -15.052], [8.075, 1.677, -15.033], [3.674, 9.877, -15.047], [1.503, 3.734, -15.055], [5.843, 11.927, -14.984], [1.258, 9.955, -14.498], [4.934, 5.155, -14.017], [0.625, 10.679, -12.95], [2.348, 7.887, -12.211], [6.579, 1.392, -12.147], [6.536, 8.178, -12.146], [2.074, 1.533, -12.119], [4.615, 6.362, -11.884], [0.083, 12.118, -11.783], [0.001, 6.765, -11.665], [4.309, 0.286, -11.488], [6.542, 3.028, -9.971], [2.148, 3.14, -9.958], [8.674, 4.703, -9.936], [4.388, 4.633, -9.875], [2.152, 9.135, -9.804], [6.544, 9.238, -9.725], [4.311, 10.707, -9.683], [0.016, 10.711, -9.596], [2.179, 1.629, -7.694], [6.552, 1.581, -7.682], [8.703, 6.128, -7.636], [4.364, 6.096, -7.636], [2.189, 7.626, -7.619], [6.52, 7.646, -7.603], [4.345, 0.065, -7.588], [0.027, 0.067, -7.562], [8.716, 10.772, -5.448], [6.537, 9.228, -5.448], [8.716, 4.62, -5.448], [6.537, 3.076, -5.448], [4.358, 10.772, -5.448], [2.179, 9.228, -5.448], [4.358, 4.62, -5.448], [2.179, 3.076, -5.448], [8.716, 0.0, -3.269], [6.537, 7.684, -3.269], [8.716, 6.152, -3.269], [6.537, 1.532, -3.269], [4.358, 0.0, -3.269], [2.179, 7.684, -3.269], [4.358, 6.152, -3.269], [2.179, 1.532, -3.269], [8.716, 10.772, -1.09], [6.537, 9.228, -1.09], [8.716, 4.62, -1.09], [6.537, 3.076, -1.09], [4.358, 10.772, -1.09], [2.179, 9.228, -1.09], [4.358, 4.62, -1.09], [2.179, 3.076, -1.09], [8.716, 0.0, 1.09], [6.537, 7.684, 1.09], [8.716, 6.152, 1.09], [6.537, 1.532, 1.09], [4.358, 0.0, 1.09], [2.179, 7.684, 1.09], [4.358, 6.152, 1.09], [2.179, 1.532, 1.09], [8.716, 10.772, 3.269], [6.537, 9.228, 3.269], [8.716, 4.62, 3.269], [6.537, 3.076, 3.269], [4.358, 10.772, 3.269], [2.179, 9.228, 3.269], [4.358, 4.62, 3.269], [2.179, 3.076, 3.269], [8.716, 0.0, 5.448], [6.537, 7.684, 5.448], [8.716, 6.152, 5.448], [6.537, 1.532, 5.448], [4.358, 0.0, 5.448], [2.179, 7.684, 5.448], [4.358, 6.152, 5.448], [2.179, 1.532, 5.448], [4.41, 4.499, 7.449], [6.635, 3.099, 7.516], [0.017, 10.77, 7.552], [2.154, 3.126, 7.611], [6.533, 9.243, 7.643], [0.012, 4.706, 7.704], [4.316, 10.781, 7.763], [2.192, 9.088, 7.904], [6.524, 1.542, 9.641], [4.777, 5.692, 9.734], [6.689, 7.547, 9.752], [0.062, 0.062, 9.743], [2.182, 1.674, 9.86], [2.476, 7.128, 9.97], [4.362, 12.285, 10.037], [0.115, 5.768, 10.228], [1.086, 10.121, 10.73], [5.912, 3.769, 11.288], [5.462, 9.546, 11.428], [3.358, 8.078, 12.344], [7.886, 9.339, 12.46], [2.248, 2.235, 12.477], [4.588, 0.407, 12.562], [8.424, 4.445, 12.655], [1.718, 3.864, 12.966], [2.006, 10.889, 13.087], [1.588, 0.58, 13.197], [8.26, 2.521, 13.147], [6.194, 0.462, 13.288], [3.827, 1.935, 13.273], [8.536, 10.779, 13.402], [8.19, 0.535, 13.32], [3.888, 6.777, 13.406], [2.282, 9.037, 13.456], [3.762, 11.343, 13.414], [6.866, 5.097, 13.616], [0.591, 5.945, 13.613], [7.61, 8.245, 13.854], [1.656, 4.729, 14.951], [1.846, 10.905, 15.117], [4.083, 6.769, 15.258], [6.171, 2.66, 15.193], [6.231, 10.828, 15.268], [8.442, 6.87, 15.242], [8.364, 2.605, 15.234], [4.029, 2.576, 15.241], [4.138, 10.939, 15.353], [6.287, 0.604, 15.378], [6.183, 4.718, 15.365], [8.359, 10.936, 15.418], [1.636, 0.652, 15.39], [1.823, 2.66, 15.265], [6.266, 8.77, 15.39], [1.863, 8.772, 15.413], [1.917, 6.776, 15.46], [6.204, 6.762, 15.466], [8.338, 10.884, 17.519], [8.388, 6.772, 17.345], [8.327, 2.679, 17.415], [3.991, 10.875, 17.466], [3.991, 6.767, 17.429], [3.973, 2.674, 17.374], [6.203, 0.643, 17.462], [6.167, 8.836, 17.43], [6.141, 4.688, 17.424], [1.823, 0.628, 17.449], [1.816, 8.873, 17.478], [1.793, 4.686, 17.251], [8.361, 0.636, 17.38], [8.38, 8.823, 17.387], [8.395, 4.721, 17.307], [4.013, 0.625, 17.3], [3.983, 8.827, 17.338], [3.906, 4.715, 17.261], [8.363, 10.897, 19.581], [8.355, 6.736, 19.47], [8.347, 2.698, 19.543], [4.002, 10.889, 19.568], [4.003, 6.779, 19.505], [3.982, 2.66, 19.495], [6.149, 0.629, 19.582], [6.149, 8.823, 19.563], [6.187, 4.728, 19.496], [1.832, 0.63, 19.578], [1.856, 8.823, 19.585], [1.791, 4.729, 19.453], [6.176, 10.878, 19.51], [6.178, 6.776, 19.46], [6.164, 2.679, 19.489], [1.827, 10.88, 19.522], [1.819, 6.777, 19.456], [1.81, 2.678, 19.472], [8.338, 10.894, 21.68], [8.334, 6.775, 21.58], [8.338, 2.691, 21.643], [3.996, 10.874, 21.67], [3.975, 6.78, 21.601], [3.972, 2.666, 21.611], [6.187, 0.63, 21.645], [6.176, 8.82, 21.63], [6.17, 4.726, 21.578], [1.839, 0.625, 21.652], [1.815, 8.824, 21.643], [1.812, 4.725, 21.553], [8.387, 0.646, 21.638], [8.342, 8.816, 21.651], [8.374, 4.74, 21.58], [4.018, 0.616, 21.591], [4.005, 8.833, 21.56], [3.976, 4.726, 21.624]]}}, {"contact_face": "(110)", "contact_strains_percent": [3.3, 3.1], "area_angstrom2": 80.4, "formula": "Al18Ga18Nb34O41Sb36", "electron_barrier_eV": 0.57, "hole_barrier_eV": 0.28, "interface_energy_J_per_m2": -0.14, "rough_electron_barriers_at_the_semiconductors_upper_and_lower_faces_from_the_field_in_its_middle_eV": [0.75, 0.39], "k_mesh": [4, 4, 1], "largest_force_eV_per_angstrom": 0.109, "relaxation_settled": true, "thickest_mixed_layer_angstrom": 0.0, "contact_atoms": 75, "contact_atoms_over_3.6_angstrom_from_the_semiconductors": 49, "structure_from_the_learned_potential": {"lattice_angstrom": [[4.358, 6.152, 0.0], [-8.716, 6.152, 0.0], [-0.997, -1.956, 38.54]], "species": ["O", "Nb", "O", "O", "Nb", "Nb", "O", "O", "Nb", "O", "Nb", "O", "Nb", "Nb", "Nb", "O", "O", "Nb", "O", "O", "O", "Nb", "O", "Sb", "Ga", "Ga", "Sb", "Sb", "Ga", "Sb", "Al", "Sb", "Al", "Sb", "Al", "Ga", "Sb", "Ga", "Sb", "Ga", "Sb", "Sb", "Al", "Sb", "Al", "Sb", "Al", "Ga", "Sb", "Ga", "Sb", "Ga", "Sb", "Sb", "Al", "Sb", "Al", "Sb", "Al", "Ga", "Sb", "Ga", "Sb", "Ga", "Sb", "Sb", "Al", "Sb", "Al", "Sb", "Al", "Ga", "Sb", "Ga", "Sb", "Ga", "Sb", "Sb", "Sb", "Al", "Al", "Al", "Sb", "Ga", "Sb", "Ga", "Sb", "Ga", "Sb", "Al", "Sb", "Al", "Sb", "Sb", "O", "Al", "O", "O", "O", "O", "Nb", "O", "Nb", "O", "O", "Nb", "O", "Nb", "Nb", "O", "Nb", "O", "Nb", "O", "Nb", "Nb", "O", "O", "O", "O", "Nb", "Nb", "Nb", "O", "O", "O", "Nb", "Nb", "Nb", "O", "O", "O", "Nb", "Nb", "Nb", "O", "O", "O", "Nb", "Nb", "Nb", "O", "O", "O", "Nb", "Nb", "Nb"], "cartesian_positions_angstrom": [[-5.055, 9.958, -16.668], [0.057, 4.733, -16.678], [-3.549, 5.687, -16.614], [-2.139, 1.701, -16.615], [-7.212, 6.986, -16.627], [-1.383, 8.682, -16.54], [1.467, 5.293, -15.295], [-1.353, 4.246, -15.276], [0.661, 7.282, -15.234], [-5.752, 7.319, -15.223], [2.075, 3.35, -15.22], [-2.847, 8.239, -15.184], [-2.004, 6.198, -15.195], [-3.658, 10.686, -15.162], [-0.53, 2.314, -15.2], [0.092, 0.247, -15.168], [-4.348, 3.165, -15.132], [-5.001, 5.134, -15.122], [-6.531, 4.722, -14.011], [-4.914, 9.696, -14.004], [0.789, 2.853, -13.874], [-4.274, 7.641, -13.834], [-0.56, 6.496, -13.83], [-2.1, 1.705, -12.369], [-4.214, 5.738, -12.064], [-0.118, 6.622, -11.939], [-6.337, 7.516, -11.815], [-2.417, 7.903, -11.743], [0.003, 0.288, -11.608], [0.005, 4.674, -9.998], [-2.103, 3.028, -9.971], [-4.327, 4.479, -9.785], [2.153, 3.082, -9.821], [-4.426, 10.801, -9.696], [-2.261, 9.29, -9.58], [0.037, 6.1, -7.706], [-2.179, 1.579, -7.689], [-4.356, 6.142, -7.652], [-6.536, 7.706, -7.627], [-0.022, 0.064, -7.56], [-2.159, 7.629, -7.55], [-4.358, 4.62, -5.448], [-2.179, 9.228, -5.448], [-4.358, 10.772, -5.448], [2.179, 3.076, -5.448], [0.0, 4.62, -5.448], [-2.179, 3.076, -5.448], [-4.358, 6.152, -3.269], [-2.179, 7.684, -3.269], [4.358, 6.152, -3.269], [-6.537, 7.684, -3.269], [0.0, 6.152, -3.269], [2.179, 7.684, -3.269], [-4.358, 4.62, -1.09], [-2.179, 9.228, -1.09], [-4.358, 10.772, -1.09], [2.179, 3.076, -1.09], [0.0, 4.62, -1.09], [-2.179, 3.076, -1.09], [-4.358, 6.152, 1.09], [-2.179, 7.684, 1.09], [4.358, 6.152, 1.09], [-6.537, 7.684, 1.09], [0.0, 6.152, 1.09], [2.179, 7.684, 1.09], [-4.358, 4.62, 3.269], [-2.179, 9.228, 3.269], [-4.358, 10.772, 3.269], [2.179, 3.076, 3.269], [0.0, 4.62, 3.269], [-2.179, 3.076, 3.269], [-4.358, 6.152, 5.448], [-2.179, 7.684, 5.448], [4.358, 6.152, 5.448], [-6.537, 7.684, 5.448], [0.0, 6.152, 5.448], [2.179, 7.684, 5.448], [-4.368, 10.739, 7.576], [-4.397, 4.517, 7.582], [-6.534, 9.227, 7.611], [-2.13, 3.136, 7.657], [-2.216, 9.122, 7.685], [0.067, 4.706, 7.684], [-0.276, 0.226, 9.511], [-6.563, 7.465, 9.626], [0.26, 6.442, 9.777], [-2.286, 7.42, 9.793], [-4.464, 5.819, 9.903], [-2.115, 2.058, 10.074], [-2.574, 9.262, 11.633], [-4.79, 11.053, 11.672], [-6.305, 8.808, 11.802], [-4.54, 4.114, 11.993], [1.08, 5.054, 11.984], [-0.259, 1.276, 13.198], [-0.932, 2.944, 13.165], [-1.566, 4.669, 13.172], [-3.133, 8.794, 13.234], [-6.068, 7.971, 13.315], [-2.229, 2.444, 14.401], [2.919, 6.22, 14.444], [0.305, 3.343, 14.556], [-3.048, 4.534, 14.591], [-6.801, 5.328, 14.616], [-0.984, 7.453, 14.613], [-1.789, 9.451, 14.634], [-3.82, 6.435, 14.663], [-7.565, 7.258, 14.656], [-4.483, 8.426, 14.688], [-5.251, 10.396, 14.687], [-0.366, 5.467, 14.656], [1.268, 5.935, 15.923], [-3.85, 11.001, 16.022], [-4.569, 3.86, 15.986], [-2.357, 6.879, 16.034], [-1.012, 2.92, 16.049], [-6.038, 7.9, 16.067], [-2.446, 2.275, 17.501], [-3.837, 6.407, 17.579], [-5.287, 10.504, 17.547], [2.749, 6.401, 17.347], [-3.117, 4.361, 17.454], [-4.627, 8.42, 17.566], [-0.958, 7.419, 17.563], [-6.764, 5.363, 17.572], [0.513, 3.345, 17.524], [-0.251, 5.36, 17.436], [-1.614, 9.496, 17.526], [-7.485, 7.419, 17.496], [-1.676, 4.877, 18.961], [-3.114, 8.964, 18.975], [-0.251, 0.772, 18.94], [0.457, 8.022, 18.964], [-5.299, 5.876, 19.006], [2.015, 3.754, 18.964], [-0.987, 7.409, 20.436], [-6.752, 5.386, 20.417], [0.503, 3.348, 20.357], [-0.284, 5.388, 20.519], [-1.619, 9.459, 20.441], [-7.487, 7.452, 20.431], [-3.862, 6.4, 20.456], [-5.282, 10.53, 20.41], [-2.405, 2.298, 20.358], [-3.141, 4.341, 20.462], [-4.619, 8.464, 20.438], [2.722, 6.413, 20.491]]}, "structure_relaxed_in_r2scan": {"lattice_angstrom": [[4.358, 6.152, 0.0], [-8.716, 6.152, 0.0], [-0.978, -1.944, 38.442]], "species": ["O", "Nb", "O", "O", "Nb", "Nb", "O", "O", "Nb", "O", "Nb", "O", "Nb", "Nb", "Nb", "O", "O", "Nb", "O", "O", "O", "Nb", "O", "Sb", "Ga", "Ga", "Sb", "Sb", "Ga", "Sb", "Al", "Sb", "Al", "Sb", "Al", "Ga", "Sb", "Ga", "Sb", "Ga", "Sb", "Sb", "Al", "Sb", "Al", "Sb", "Al", "Ga", "Sb", "Ga", "Sb", "Ga", "Sb", "Sb", "Al", "Sb", "Al", "Sb", "Al", "Ga", "Sb", "Ga", "Sb", "Ga", "Sb", "Sb", "Al", "Sb", "Al", "Sb", "Al", "Ga", "Sb", "Ga", "Sb", "Ga", "Sb", "Sb", "Sb", "Al", "Al", "Al", "Sb", "Ga", "Sb", "Ga", "Sb", "Ga", "Sb", "Al", "Sb", "Al", "Sb", "Sb", "O", "Al", "O", "O", "O", "O", "Nb", "O", "Nb", "O", "O", "Nb", "O", "Nb", "Nb", "O", "Nb", "O", "Nb", "O", "Nb", "Nb", "O", "O", "O", "O", "Nb", "Nb", "Nb", "O", "O", "O", "Nb", "Nb", "Nb", "O", "O", "O", "Nb", "Nb", "Nb", "O", "O", "O", "Nb", "Nb", "Nb", "O", "O", "O", "Nb", "Nb", "Nb"], "cartesian_positions_angstrom": [[-5.072, 9.879, -16.62], [0.013, 4.678, -16.627], [-3.571, 5.638, -16.593], [-2.151, 1.61, -16.573], [-7.186, 6.851, -16.565], [-1.414, 8.681, -16.514], [1.433, 5.209, -15.236], [-1.381, 4.182, -15.216], [0.681, 7.22, -15.179], [-5.751, 7.258, -15.186], [2.037, 3.29, -15.154], [-2.865, 8.188, -15.172], [-2.104, 6.124, -15.084], [-3.612, 10.595, -15.128], [-0.591, 2.236, -15.118], [0.118, 0.173, -15.113], [-4.399, 3.069, -15.099], [-4.961, 5.094, -15.066], [-6.506, 4.671, -13.959], [-4.968, 9.708, -13.94], [0.763, 2.783, -13.816], [-4.299, 7.692, -13.781], [-0.6, 6.452, -13.825], [-2.111, 1.629, -12.379], [-4.134, 5.728, -12.078], [-0.139, 6.59, -11.92], [-6.347, 7.476, -11.807], [-2.38, 7.972, -11.768], [0.014, 0.215, -11.626], [-0.008, 4.652, -9.984], [-2.12, 3.01, -9.976], [-4.311, 4.52, -9.774], [2.143, 3.046, -9.812], [-4.434, 10.776, -9.676], [-2.237, 9.308, -9.577], [0.028, 6.093, -7.694], [-2.189, 1.563, -7.691], [-4.344, 6.149, -7.633], [-6.539, 7.686, -7.618], [-0.032, 0.058, -7.554], [-2.152, 7.636, -7.55], [-4.358, 4.62, -5.448], [-2.179, 9.228, -5.448], [-4.358, 10.772, -5.448], [2.179, 3.076, -5.448], [0.0, 4.62, -5.448], [-2.179, 3.076, -5.448], [-4.358, 6.152, -3.269], [-2.179, 7.684, -3.269], [4.358, 6.152, -3.269], [-6.537, 7.684, -3.269], [0.0, 6.152, -3.269], [2.179, 7.684, -3.269], [-4.358, 4.62, -1.09], [-2.179, 9.228, -1.09], [-4.358, 10.772, -1.09], [2.179, 3.076, -1.09], [0.0, 4.62, -1.09], [-2.179, 3.076, -1.09], [-4.358, 6.152, 1.09], [-2.179, 7.684, 1.09], [4.358, 6.152, 1.09], [-6.537, 7.684, 1.09], [0.0, 6.152, 1.09], [2.179, 7.684, 1.09], [-4.358, 4.62, 3.269], [-2.179, 9.228, 3.269], [-4.358, 10.772, 3.269], [2.179, 3.076, 3.269], [0.0, 4.62, 3.269], [-2.179, 3.076, 3.269], [-4.358, 6.152, 5.448], [-2.179, 7.684, 5.448], [4.358, 6.152, 5.448], [-6.537, 7.684, 5.448], [0.0, 6.152, 5.448], [2.179, 7.684, 5.448], [-4.37, 10.736, 7.564], [-4.384, 4.525, 7.584], [-6.545, 9.226, 7.608], [-2.124, 3.128, 7.658], [-2.212, 9.132, 7.674], [0.058, 4.719, 7.678], [-0.246, 0.191, 9.52], [-6.566, 7.475, 9.629], [0.277, 6.43, 9.793], [-2.257, 7.444, 9.802], [-4.443, 5.85, 9.884], [-2.075, 2.025, 10.073], [-2.662, 9.298, 11.626], [-4.794, 11.028, 11.682], [-6.397, 8.834, 11.816], [-4.606, 4.131, 12.002], [1.035, 5.07, 12.027], [-0.239, 1.233, 13.156], [-0.956, 2.865, 13.197], [-1.617, 4.552, 13.228], [-3.158, 8.776, 13.232], [-6.086, 7.95, 13.286], [-2.21, 2.308, 14.442], [2.9, 6.21, 14.445], [0.277, 3.274, 14.566], [-3.169, 4.534, 14.556], [-6.83, 5.298, 14.614], [-1.025, 7.385, 14.59], [-1.757, 9.418, 14.572], [-3.848, 6.421, 14.631], [-7.551, 7.218, 14.611], [-4.503, 8.417, 14.663], [-5.253, 10.356, 14.685], [-0.381, 5.44, 14.646], [1.267, 5.844, 15.911], [-3.841, 10.912, 16.026], [-4.572, 3.773, 15.987], [-2.401, 6.868, 16.022], [-0.981, 2.735, 16.084], [-6.058, 7.866, 16.046], [-2.465, 2.216, 17.47], [-3.868, 6.351, 17.533], [-5.302, 10.435, 17.524], [2.673, 6.316, 17.393], [-3.152, 4.306, 17.446], [-4.626, 8.374, 17.516], [-0.962, 7.384, 17.514], [-6.761, 5.316, 17.537], [0.518, 3.288, 17.48], [-0.224, 5.325, 17.425], [-1.643, 9.442, 17.478], [-7.51, 7.378, 17.458], [-1.671, 4.801, 18.916], [-3.122, 8.894, 18.939], [-0.246, 0.702, 18.926], [0.487, 7.876, 18.95], [-5.3, 5.783, 18.969], [1.97, 3.804, 18.945], [-0.986, 7.362, 20.405], [-6.744, 5.345, 20.397], [0.493, 3.292, 20.338], [-0.242, 5.362, 20.431], [-1.671, 9.389, 20.415], [-7.498, 7.409, 20.408], [-3.874, 6.338, 20.416], [-5.285, 10.482, 20.392], [-2.418, 2.239, 20.342], [-3.142, 4.296, 20.413], [-4.588, 8.422, 20.443], [2.684, 6.334, 20.433]]}}], "notes_on_the_results": {"notes": ["at hole barriers under −0.03 eV the Fermi level is inside r²SCAN's own valence band, whose holes may hold the barrier up", "a negative interface energy may mean that the two crystals gain by reacting, or may come from where a free chemical potential was put in its range. The barrier is that of the arrangements found, and another search could give a different one", "the search could add or remove atoms at the chemical potentials given, as if from a reservoir, and the interface energy includes what that gained; had the two crystals been their only source, with pure elements left over or the alloy's proportions shifted, the same cells would give 1.41 J/m², or less if those elements reacted in turn"]}, "run_times": ["structure search with the learned potential PET-MAD, 3 runs (107 to 219 atoms): 672 to 1,255 s each on 16 vCPUs (AMD EPYC).", "r²SCAN relaxation in our DFT code, 2 runs (107 to 147 atoms): 185 to 318 s each on 16 vCPUs (AMD EPYC).", "r²SCAN single point in our DFT code (107 atoms): 298 s on 16 vCPUs (AMD EPYC).", "r²SCAN relaxation in our DFT code (219 atoms): 444 s on 60 vCPUs (AMD EPYC).", "r²SCAN single point in our DFT code (219 atoms): 120 s on 60 vCPUs (AMD EPYC).", "r²SCAN single point in our DFT code (147 atoms): 267 s on 16 vCPUs (Intel Xeon)."]}